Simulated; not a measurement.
{"step": "CCHNH* → CCHN* + H*", "face": "CoSi₂(110)", "about": "Part of a network of reactions for the thermal atomic layer deposition of CoSi2 on itself. The slab was cut from the crystal at rev-vdW-DF2's lattice (a = 5.349 Å), and is 7.6 Å thick, with its lowest 60% of atoms held and Co and Si outermost. In rev-vdW-DF2 its surface energy is 16% above that of the lowest face that was tried, (111), at chemical potentials midway between those of the film's equilibria with its two neighbouring solids. In rev-vdW-DF2's tests of this slab with Cl, CO and an adatom, a finer k-mesh than the energies' moved an energy of adsorption by up to 0.03 eV (1.8%), a wider cell (where the site was the same) by 0.02 eV (1.3%), and more held layers by 0.03 eV (1.8%), where the percentages are of those energies' mean size.", "method": "Plane-wave PAW DFT in our DFT code. rev-vdW-DF2 made the structures and vibrations, from starts that learned potentials proposed, and r²SCAN+rVV10, optB88-vdW and RPBE are single points on those structures. optB88-vdW is close kin to rev-vdW-DF2, so their agreement shows little, and RPBE has no dispersion, so it binds large fragments too weakly. A star marks what is adsorbed. Each fragment is alone in its cell on a clean face, where a film that grows is crowded and rough. Energies are electronic, with no zero-point energy unless they say so. The slab is Co30Si60, with its lowest 54 atoms held, in a cell of 1.21 nm² by 22.5 Å, with a dipole correction. Its k-mesh is 2×2 shifted for structures and 3×3 shifted for energies, which are extrapolated from a Gaussian smearing of 0.2 eV. Each energy had a search for lower electronic states. rev-vdW-DF2's also tested for a magnet, and the other methods have spin only where it found one. Wavenumbers are with the slab held still, so by the reduced mass the stretch of a bond to one of its atoms is too low, by up to about half where that atom is much the lighter. Reactants and products are each at their lowest found, and apart, from runs that aren't among those timed here. Atoms count as bonded within 1.22 times the sum of their covalent radii plus 0.1 Å, and hollows of different stacking aren't told apart.", "search": "The learned potential PET-MAD began 18 scans and 40 guesses with the bonds half made, and refined the lowest, which it also tried at 24 other places. Another learned potential climbed from 32 copies of the lowest tops. DFT tried 2 of the lowest paths, and a lower one may exist. Moves between sites and conformers are taken to be faster than the step. One calculator jumped between all these structures, which is the likely cause of any warning on its trajectory's energy.", "known_errors": ["Against 15 barriers of small molecules on Ru, Rh, Ir and NiAl, derived from measurements (three are those of functionals that match molecular beams, one of them RPBE), the mean absolute error was 0.41 eV (46% of the mean size) in rev-vdW-DF2, 0.50 (55%) in r²SCAN+rVV10, 0.35 (39%) in optB88-vdW and 0.16 (18%) in RPBE. On average rev-vdW-DF2 put the 7 from the gas 0.56 eV (77%) too low, the 5 splittings on the surface 0.29 eV (31%) too low and the 3 recombinations 0.28 eV (22%) too high. In rev-vdW-DF2, 29 differences between them of over 0.2 eV (0.87 on average) were 58% off, and 86% had the right sign. So rev-vdW-DF2 missed our pass mark (0.2 eV and 25%, with differences under 50% off and 85% right in sign). RPBE met it. Trends between faces are barely tested. No measured case had a halogen, a precursor or a large ligand, or was on Mo or a silicide.", "A random 162 steps were searched again on PET-MAD alone, about three times as hard and from another seed. In rev-vdW-DF2 its top was over 0.1 eV lower (about 14% of a typical barrier) in 24, and that much higher in 11. Only 10 of the lower ones were converged saddles that lead to the products, and those were at most 0.5 eV lower.", "As a test of the program alone, VASP made r²SCAN+rVV10 single points on the same structures for 1099 steps of smaller fragments without spin. Its barriers differed from our DFT code's by a mean 0.004 eV (0.6% of their mean size), and by at most 0.03."], "outcome": "The top is a saddle that was converged on DFT's forces, with a negative curvature along its mode. DFT relaxations from its two sides gave the structures before and after it. Those could stop at 0.05 eV/Å, so either may be a shelf and no true minimum.", "top_above_the_reactants_eV": {"rev-vdW-DF2": 1.2, "r²SCAN+rVV10": 1.29, "optB88-vdW": 1.22, "RPBE": 1.28, "range": "0.09 eV, 7% of their mean size (0.09 eV without RPBE)"}, "reaction_energy_eV": {"rev-vdW-DF2": 0.2, "r²SCAN+rVV10": 0.2, "optB88-vdW": 0.19, "RPBE": 0.22, "range": "0.03 eV, 15% of their mean size (0.01 eV without RPBE)", "signs": "agree"}, "rates": {"about": "By transition-state theory, at kT/h over the highest in free energy of the top and the two sides, with no tunnelling, diffusion or count of equivalent paths. Where two fragments meet, a constant is per site, and is to be multiplied by both coverages. The adsorbate's atoms vibrate harmonically on a rigid slab, with imaginary modes and those under 50 cm⁻¹ raised to that, which understates the entropy of what is loosely bound.", "°C": [200, 300, 400], "forward": {"rev-vdW-DF2_zero_point_change_to_the_top_eV": -0.18, "rev-vdW-DF2_prefactor_over_the_top_at_300_°C_per_s": "1.1e+13", "log10_rate_constant_per_s": {"rev-vdW-DF2": [2.1, 4.1, 5.5], "r²SCAN+rVV10": [1.1, 3.3, 4.8], "optB88-vdW": [1.8, 3.9, 5.3], "RPBE": [1.2, 3.3, 4.8], "range": [1.0, 0.8, 0.7], "range_without_RPBE": [1.0, 0.8, 0.7]}}, "backward": {"rev-vdW-DF2_zero_point_change_to_the_top_eV": -0.04, "rev-vdW-DF2_prefactor_over_the_top_at_300_°C_per_s": "1.1e+13", "log10_rate_constant_per_s": {"rev-vdW-DF2": [2.7, 4.6, 5.9], "r²SCAN+rVV10": [1.8, 3.8, 5.2], "optB88-vdW": [2.5, 4.4, 5.7], "RPBE": [2.1, 4.1, 5.5], "range": [0.9, 0.8, 0.7], "range_without_RPBE": [0.9, 0.8, 0.7]}}}, "in_rev-vdW-DF2": {"apart": {"CCHNH*": "C to 2 Si; N to 1 Co and 1 Si", "CCHN*": "C to 1 Co and 1 Si; N to 2 Si", "H*": "H to 1 Co and 1 Si"}, "along_the_path": {"before": {"eV_against_the_top_on_the_structures_mesh": -1.2, "parting_N4–H5_Å": 1.03, "bonded": "C to 2 Si; N to 1 Co and 1 Si"}, "top": {"eV_against_the_top_on_the_structures_mesh": 0.0, "parting_N4–H5_Å": 1.5, "bonded": "C to 2 Si; N to 1 Co and 1 Si; H to 1 Co"}, "after": {"eV_against_the_top_on_the_structures_mesh": -0.88, "parting_N4–H5_Å": 2.62, "bonded": "C to 2 Si; N to 1 Co and 1 Si; H to 1 Co and 1 Si"}}, "at_the_top": {"bonds_to_the_slab_Å": {"C1–Si(s)": [1.85, 1.87], "N4–Si(s)": [1.78], "N4–Co(s)": [1.99], "H5–Co(s)": [1.56]}, "own_bonds_Å": {"C1–C2": 1.39, "C2–H3": 1.1, "C2–N4": 1.38}, "bader_charge_e": -2.25, "bader_charges_e": {"C1": -1.37, "C2": 0.4, "H3": 0.05, "N4": -1.4, "H5": 0.08}, "work_function_eV": {"clean": 5.09, "with_it": 4.99}, "d_band_centre_of_the_bonded_atoms_when_clean_eV": -1.17, "largest_move_of_a_slab_atom_Å": 0.21, "wavenumbers_cm-1": "1131i 245 290 358 456 491 494 589 790 830 1140 1228 1353 1681 2968", "structure_Å": "C1 0.00 0.00 1.00; C2 -0.27 1.27 1.48; H3 -1.20 1.48 2.03; N4 0.52 2.36 1.25; H5 1.98 2.60 1.53; Si(s) -1.29 -0.97 0.05; Si(s) 1.51 -0.08 -0.08; Co(s) 2.10 2.15 0.05; Si(s) 0.11 3.60 0.04"}}, "run_times": ["a search for a fragment's poses with the learned potential PET-MAD (95 atoms): 743 s on 16 vCPUs (AMD EPYC).", "a search for a step's saddles with the learned potential PET-MAD (95 atoms): 696 s on 16 vCPUs (Intel Xeon).", "rev-vdW-DF2 search for a saddle and its ends in our DFT code, with the learned potential PET-MAD choosing the steps (95 atoms): 614 s on 16 vCPUs (AMD EPYC).", "rev-vdW-DF2 relaxation of a slab in our DFT code (90 atoms): 25 s on 16 vCPUs (AMD EPYC).", "rev-vdW-DF2 single point on a slab in our DFT code, with a search for lower electronic states, 3 runs (90 to 95 atoms): 28 to 236 s each on 16 vCPUs (AMD EPYC).", "r²SCAN+rVV10 single point on a slab in our DFT code, with a search for lower electronic states, 2 runs (90 to 95 atoms): 138 to 234 s each on 16 vCPUs (AMD EPYC, Intel Xeon).", "optB88-vdW single point on a slab in our DFT code, with a search for lower electronic states, 2 runs (90 to 95 atoms): 46 to 63 s each on 16 vCPUs (Intel Xeon).", "RPBE single point on a slab in our DFT code, with a search for lower electronic states, 2 runs (90 to 95 atoms): 50 to 131 s each on 16 vCPUs (AMD EPYC, Intel Xeon).", "searches for saddles and their ends with a learned potential, and not DFT (95 atoms): 21 s on one shared H100.", "rev-vdW-DF2 force constants of an adsorbate by finite differences in our DFT code (95 atoms): 462 s on 16 vCPUs (Intel Xeon)."]}